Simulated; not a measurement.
{"reaction": "GeH4 → GeH3 + H", "what": "Loss of H from germane as a radical, in the gas", "about": "Each species is calculated as one uncharged molecule in vacuum, in its lowest form found, whatever its form in a real solid, liquid or vapour. Molecules are chosen to fill series, and some have never been made.", "series": ["Loss of H from MH4 as a radical, in the gas", "Loss of X from GeH3X as a radical, in the gas", "Loss of X from GeX4 as a radical, in the gas", "Loss of H from GeH3Z as a radical, in the gas", "Loss of H from GeHZ3 as a radical, in the gas", "Loss of H from GeHₙMe₄₋ₙ as a radical, in the gas", "Loss of H from GeHₙF₄₋ₙ as a radical, in the gas", "Loss of H from GeHₙI₄₋ₙ as a radical, in the gas", "Loss of H from GeHₙ(NMe2)₄₋ₙ as a radical, in the gas", "Loss of H from GeHₙCl₄₋ₙ as a radical, in the gas", "Loss of H from GeHₙEt₄₋ₙ as a radical, in the gas", "Loss of H from GeHₙBr₄₋ₙ as a radical, in the gas", "Loss of H from GeHₙ as a radical, in the gas"], "method": {"program": "The DFT code, in Gaussian basis sets, with all electrons and scalar relativity (X2C).", "structures": "Shapes, conformers and spins were searched with the learned potential OrbMol-v2. The lowest few of each spin were then relaxed in PBE0-D3(BJ), which also gave the harmonic vibrations. That used x2c-TZVPPall on C and H, and the energies' basis on other atoms.", "energies": "Single points on those structures, each with a search for lower electronic states, in x2c-TZVPPall (quadruple zeta from K on) with added diffuse functions, and with no counterpoise correction. Open shells are unrestricted, and so is a singlet where that lowers it. Each species has the spin that is lowest in ωB97M-V, which is the main method. ωB97M(2) is a double hybrid.", "CCSD(T)": "On restricted Hartree–Fock orbitals, in x2c-TZVPPall, plus MP2's change on going to x2c-QZVPPall with added diffuse functions. Hf to Hg instead have cc-pwCVTZ-PP and cc-pwCVQZ-PP, with core potentials. The valence is correlated, with any shells just under it, and the rest is frozen. It isn't extrapolated to a complete basis.", "thermal_terms": "An ideal gas at 1 bar, of rigid rotors with PBE0-D3(BJ)'s unscaled harmonic vibrations. The entropy of modes under about 100 cm⁻¹ is damped by Grimme's formula. Only one conformer counts, so entropies and free energies of floppy molecules are rough. All the methods share these terms, and the spin–orbit shift.", "charges_and_bond_orders": "Intrinsic charges and spin populations come from the DFT code's own form of intrinsic atomic orbitals, and bond orders are Wiberg–Mayer indices in similar orbitals.", "spin_orbit_coupling": "Only degenerate radicals' first-order lowering is counted, from their PBE0 orbitals, or for a free atom from the DFT code's built-in PBE atom."}, "check_against_measurements": "On 36 measured main-group bond enthalpies (nearly all to H, halogens or alkyls, and none of them to Ga or In), ωB97M-V is off by a mean of 10 kJ/mol (3.1%), and passes the marks that were set beforehand. Its changes between like molecules are 18% off, and 40 of the 40 clear ones have the right sign. The other methods' mean errors are PBE0-D3(BJ) 4.7% on 39, r²SCAN-D4 5.4% on 39, ωB97M(2) 3.3%, CCSD(T) 3.3% on 38. Cases that the two ωB97M functionals were probably fitted to don't count for those.", "check_of_the_search": "Of 139 random reactions that were searched again, with 2.5 times the effort and other random starts, 0 of 263 species and 2 of 32 saddles came out over 4 kJ/mol lower. The largest fall in a barrier was 41 kJ/mol (13%). The reaction enthalpies moved by a mean of 0.1 kJ/mol (0.04%). That leaves out 1 whose repeat hadn't ended.", "products_less_reactants": {"enthalpy_at_298_K_kJ_per_mol": {"ωB97M-V": 350.8, "PBE0-D3(BJ)": 341.4, "r²SCAN-D4": 343.3, "ωB97M(2)": 356.0, "CCSD(T)": 356.4}, "agreement": "The 5 values agree on its sign. They span 15 kJ/mol, or 4% of ωB97M-V's.", "its_parts_kJ_per_mol": {"ωB97M-V electronic energy": 370.0, "spin–orbit shift": 0.0, "PBE0-D3(BJ) zero-point energy": -25.2, "heating to 298 K": 6.0}, "PBE0-D3(BJ)_entropy_at_298_K_J_per_mol_K": 127, "ωB97M-V_Gibbs_energy_at_1_bar_kJ_per_mol": {"298 K": 313, "500 K": 286, "700 K": 259}, "D3(BJ)_dispersion's_part_of_PBE0's_value_kJ_per_mol": 1.0}, "the_broken_bond_in_PBE0-D3(BJ)": {"ligand": "H", "distances_Å": {"Ge–H": 1.525}, "bond_order": 0.98, "relaxed_force_constant_N_per_m": 272, "ligand's_intrinsic_charge_e": -0.08, "ligand's_Bader_charge_e": -0.34, "electronic_energy_to_part_the_unrelaxed_fragments_kJ_per_mol": 361, "their_relaxation_afterwards_kJ_per_mol": {"the rest": -1, "the ligand": 0}}, "ceilings_on_the_rate": {"method": "A rough ceiling, as no path was searched: the equilibrium constant, times the rate at which the two products would rejoin if every collision of hard spheres 5 Å across did so, and at most kT/h. A barrier to rejoining, a change of spin or the need to line up makes the real rate lower, perhaps by powers of ten. It's the forward rate alone, in the high-pressure limit, so a small molecule at a reactor's pressure can be far slower, and a surface far faster. The rates aren't checked against measurements, and an error of 10 kJ/mol changes one 8-fold at 300 °C. The methods share their entropies, whose error can be tenfold too, and isn't in the spread.", "200 °C": {"log10_of_the_rate_per_s": {"ωB97M-V": -21.4, "PBE0-D3(BJ)": -20.4, "r²SCAN-D4": -20.6, "ωB97M(2)": -22.0, "CCSD(T)": -22.0}, "spread_across_methods_in_powers_of_ten": 1.6, "in_ωB97M-V": {"set_by": "the products' parting", "ΔH_kJ_per_mol": 353, "log10_of_the_prefactor_of_exp(−ΔH/RT)_per_s": 17.6}}, "300 °C": {"log10_of_the_rate_per_s": {"ωB97M-V": -14.7, "PBE0-D3(BJ)": -13.8, "r²SCAN-D4": -14.0, "ωB97M(2)": -15.1, "CCSD(T)": -15.2}, "spread_across_methods_in_powers_of_ten": 1.4, "in_ωB97M-V": {"set_by": "the products' parting", "ΔH_kJ_per_mol": 354, "log10_of_the_prefactor_of_exp(−ΔH/RT)_per_s": 17.6}}, "400 °C": {"log10_of_the_rate_per_s": {"ωB97M-V": -9.9, "PBE0-D3(BJ)": -9.2, "r²SCAN-D4": -9.3, "ωB97M(2)": -10.3, "CCSD(T)": -10.3}, "spread_across_methods_in_powers_of_ten": 1.2, "in_ωB97M-V": {"set_by": "the products' parting", "ΔH_kJ_per_mol": 355, "log10_of_the_prefactor_of_exp(−ΔH/RT)_per_s": 17.7}}}, "species": [{"species": "GeH4", "name": "germane", "formula": "H4Ge", "spin": "singlet", "starts_relaxed": {"by the learned potential": 16, "by DFT, until clearly higher": 3}, "in_PBE0-D3(BJ)": {"bonds_to_the_centre": [{"ligand": "H", "count": 4, "distances_Å": {"Ge–H": 1.525}, "bond_order": 0.98, "relaxed_force_constant_N_per_m": 272, "ligand's_intrinsic_charge_e": -0.08}], "angles_degrees": {"H–Ge–H": [109, 110]}, "centre's_charge_e": {"intrinsic": 0.33, "Bader": 1.37}, "dipole_moment_D": 0.0, "highest_filled_level_eV": -9.63, "orbital_gap_eV": 9.37, "zero_point_energy_kJ_per_mol": 77.8, "entropy_at_298_K_J_per_mol_K": 217, "strongest_harmonic_infrared_bands_[cm⁻¹,km/mol]": [[822, 287], [2170, 375]], "atoms_Å": "Ge 0.000 0.000 0.000; H 1.116 -0.824 -0.632; H 0.448 1.453 0.119; H -0.317 -0.553 1.386; H -1.247 -0.076 -0.874"}}, {"species": "GeH3", "name": "germanium trihydride", "formula": "H3Ge", "spin": "doublet", "⟨S²⟩_in_ωB97M-V": 0.751, "starts_relaxed": {"by the learned potential": 16, "by DFT, until clearly higher": 3}, "in_PBE0-D3(BJ)": {"bonds_to_the_centre": [{"ligand": "H", "count": 3, "distances_Å": {"Ge–H": 1.531}, "bond_order": 0.98, "relaxed_force_constant_N_per_m": 261, "ligand's_intrinsic_charge_e": -0.07}], "angles_degrees": {"H–Ge–H": [111]}, "centre's_charge_e": {"intrinsic": 0.21, "Bader": 0.98}, "centre's_intrinsic_spin_population": 0.97, "dipole_moment_D": 0.02, "highest_filled_level_eV": -6.28, "orbital_gap_eV": 3.5, "zero_point_energy_kJ_per_mol": 52.6, "entropy_at_298_K_J_per_mol_K": 230, "strongest_harmonic_infrared_bands_[cm⁻¹,km/mol]": [[697, 41], [858, 100], [2096, 14], [2142, 283]], "atoms_Å": "Ge 0.000 0.000 0.000; H -1.111 -0.764 -0.724; H 1.319 -0.076 -0.774; H -0.406 1.453 0.260"}}, {"species": "H", "name": "hydrogen atom", "formula": "H", "smiles": "[H]", "spin": "doublet", "⟨S²⟩_in_ωB97M-V": 0.75}], "run_times": ["search over shapes, conformers and spins, with the learned potential OrbMol-v2, 2 runs (4 to 5 atoms): 13 to 17 s each on 4 vCPUs (AMD EPYC, Intel Xeon).", "PBE0-D3(BJ) relaxations and vibrations, in the DFT code, 3 runs (1 to 5 atoms): 4 to 30 s each on 4 vCPUs (AMD EPYC, Intel Xeon).", "single points in four functionals, with PBE0's charges and bond orders, in the DFT code, 3 runs (1 to 5 atoms): 7 to 13 s each on 4 vCPUs (AMD EPYC, Intel Xeon).", "CCSD(T) in a triple-zeta basis, and MP2 in a quadruple-zeta one, in the DFT code, 3 runs (1 to 5 atoms): 2 to 5 s each on 4 vCPUs (AMD EPYC).", "PBE0-D3(BJ) single points of the two unrelaxed fragments, in the DFT code (4 atoms): 3 s on 4 vCPUs (AMD EPYC)."]}